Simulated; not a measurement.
{"material": "amorphous Sb₁₇Se₈₃", "nominal_atomic_percent": {"Sb": 17.0, "Se": 83.0}, "how_its_cells_were_made": "A learned potential (a NEP) made 4 melts of about 100 atoms. Molecular dynamics on the forces of r²SCAN+rVV10, by our DFT code at Γ and a low cutoff, cooled them from 1200 to 300 K at 14 K/ps, under 0.3 GPa. The same functional and build, without spin, then relaxed each glass's atoms and volume at 0 K. The load was chosen to bring six trial glasses near their measured densities when a learned potential cooled them. So fast a quench leaves more disorder than a real glass has, and keeps some of its melt's bonds. The composition may really crystallise or unmix.", "cell": "Number 2 of 4. One cell's values scatter about the glass's.", "atoms_in_the_cell": {"Sb": 16, "Se": 81}, "structure": {"method": "A quench on DFT's forces, last relaxed in r²SCAN+rVV10 by our DFT code.", "cubic_cell_side_angstrom": 14.539, "positions_angstrom": {"Sb": [[5.13, 0.95, 8.77], [2.66, 10.44, 10.09], [12.67, 9.9, 11.34], [5.18, 7.27, 3.5], [3.44, 0.61, 12.13], [4.92, 3.14, 5.4], [12.16, 6.2, 10.43], [10.4, 6.24, 2.03], [0.86, 1.15, 4.01], [10.15, 3.01, 11.26], [12.79, 4.2, 4.56], [7.31, 6.54, 6.16], [13.8, 8.26, 2.17], [2.27, 4.54, 1.11], [7.13, 13.5, 11.94], [11.5, 0.21, 3.6]], "Se": [[14.02, 5.98, 0.85], [10.3, 4.64, 5.21], [13.05, 10.61, 13.87], [14.47, 5.18, 9.68], [13.12, 14.31, 1.58], [6.64, 8.82, 5.03], [3.33, 8.0, 0.71], [5.06, 11.27, 3.14], [8.25, 13.12, 2.26], [3.75, 4.61, 11.91], [3.57, 13.77, 9.91], [7.05, 2.02, 2.51], [1.96, 5.41, 13.17], [5.58, 11.49, 7.29], [10.96, 11.99, 9.89], [1.34, 8.21, 9.86], [3.49, 12.48, 4.39], [10.18, 12.13, 6.48], [3.65, 9.7, 12.34], [7.01, 5.43, 3.79], [10.0, 10.03, 0.73], [0.06, 8.12, 11.83], [3.39, 11.31, 6.44], [12.32, 8.15, 8.62], [8.89, 0.15, 13.44], [5.98, 8.08, 10.47], [6.85, 4.56, 10.54], [7.1, 4.73, 12.87], [12.82, 1.8, 9.11], [0.56, 11.76, 13.43], [14.5, 0.29, 9.61], [1.9, 3.66, 4.35], [2.9, 2.78, 10.71], [8.4, 2.22, 7.32], [3.05, 0.99, 2.46], [10.41, 8.55, 12.06], [12.13, 3.12, 13.02], [9.18, 2.56, 5.15], [14.3, 11.01, 5.55], [0.71, 11.94, 11.11], [3.35, 5.29, 7.59], [1.34, 14.38, 6.26], [12.41, 3.58, 2.01], [10.73, 13.22, 13.38], [8.57, 10.03, 12.33], [9.62, 9.79, 6.38], [14.33, 2.84, 12.22], [7.3, 10.0, 10.35], [11.77, 13.66, 11.33], [1.32, 8.18, 3.82], [2.29, 9.56, 2.16], [7.07, 12.15, 4.05], [4.74, 7.05, 6.73], [4.86, 4.67, 1.07], [13.84, 13.11, 6.47], [9.46, 4.8, 13.04], [6.01, 1.0, 4.39], [10.61, 4.57, 9.2], [10.15, 11.73, 2.35], [13.29, 11.17, 3.45], [9.16, 12.79, 8.45], [0.14, 0.55, 12.03], [14.02, 3.56, 8.06], [1.54, 5.25, 6.09], [10.05, 8.97, 8.51], [7.7, 6.58, 9.71], [6.61, 3.74, 7.42], [11.95, 7.34, 3.83], [3.88, 11.73, 13.53], [8.77, 8.28, 1.71], [5.64, 2.45, 0.73], [1.85, 1.98, 0.66], [12.68, 1.72, 5.37], [3.39, 1.75, 7.0], [6.01, 1.28, 12.14], [11.97, 6.87, 14.53], [5.67, 8.25, 1.11], [6.26, 13.72, 7.13], [0.17, 12.79, 2.4], [6.13, 12.21, 13.99], [10.55, 2.11, 2.15]]}}, "density": {"method": "The volume that r²SCAN+rVV10 gave in our DFT code, after its own quench.", "known_error": "It wasn't checked against measurements of glasses with Sb or Te.", "g_per_cm3": 4.51}, "thermal_conductivity": {"method": "Calculated by the harmonic theory of Allen and Feldman, in r²SCAN+rVV10 without spin, by our plane-wave PAW DFT code. That relaxed the cell's atoms again at its volume, to 0.003 eV/Å, and found its force constants by perturbation theory, at 300 eV and Γ. They were interpolated to 4×4×4 wavevectors, with the long-ranged forces of the Born charges. A mode's diffusivity sums its couplings to the others by the heat flux, and we gave that sum's delta function a Gaussian's standard deviation of 0.35 meV, which is four spacings of the lower half of the modes. The modes have Bose–Einstein statistics, and the structure is frozen at every temperature. Anharmonicity, the long free paths of sound waves, any electrons' heat and a film's interfaces are left out.", "known_error": "It usually reads low, and it failed its check on changes. For about 35 chalcogenide glasses and films at room temperature, it gave a median of about 0.75 of the measured value, and 0.6 to 1.15 for eight in ten. Most bulk selenides read about 0.7, as did Ge₂Sb₂Te₅, the best-measured film, while one laboratory's films and two Te-rich glasses mostly read high. It followed the changes among bulk Ge–Ga–Se glasses, but among like tellurides it did worse than assuming none. Other temperatures are unchecked, and many such glasses soften or crystallise below 600 K. Those checks were on cells that learned potentials had cooled, and none has tested cells that DFT cooled.", "at_300_k_w_per_m_k": 0.116, "along_x_y_and_z_at_300_k_w_per_m_k": [0.139, 0.116, 0.0935], "by_temperature_w_per_m_k": {"100 K": 0.108, "150 K": 0.113, "200 K": 0.115, "250 K": 0.116, "300 K": 0.116, "400 K": 0.117, "500 K": 0.117, "600 K": 0.117}}, "dielectric_response": {"method": "Perturbation theory in r²SCAN+rVV10 by our DFT code, on one shifted k-point, with the ions' part from the harmonic modes at Γ. One soft mode can dominate that part in a cell.", "known_error": "These weren't checked against measurements, and defect levels in a quenched cell's gap can inflate them. In 99 chalcogenide cells the electronic constant was a median 6% above that of a method in VASP, and the static one 9%.", "electronic_dielectric_constant": 7.96, "static_dielectric_constant": 12.3, "mean_born_charges_e": {"Sb": 2.46, "Se": -0.49}}, "run_times": ["r²SCAN+rVV10 relaxation, perturbation theory with a field and Allen–Feldman sums in our DFT code (97 atoms): 2,327 s on 16 vCPUs (Intel Xeon)."]}